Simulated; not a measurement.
{"formula": "ZnFeGe2O6", "space_group": "C2/c", "property": "altermagnetism and spin splitting", "method": {"name": "r²SCAN+U (U = 2.5 eV on Fe)", "program": "dft", "known_error": "Its classing of a given order agreed with a second analysis for all 137 antiferromagnets in our tests, so it is as sure as the calculated order and structure."}, "notes": ["The remaining notes are on the crystal's structure and ground state.", "In our tests on oxides, the gap in r²SCAN with a U missed measured ones by 0.5 eV on average, and was about as often too wide as too narrow.", "r²SCAN+U can choose the wrong magnetic order, or give one to a crystal that really has none."], "structure": {"cell": {"a": 9.756, "b": 9.132, "c": 5.19, "beta": 101.58}, "sites": [["Zn", "4e", 0, 0.2321, 0.25], ["Fe", "4e", 0, 0.592, 0.25], ["Ge", "8f", 0.1986, 0.0927, 0.7786], ["O", "8f", 0.1143, 0.2405, 0.6119], ["O", "8f", 0.119, 0.4081, 0.1428], ["O", "8f", 0.1412, 0.067, 0.0838]], "relaxed_in": "r²SCAN+U (U = 2.5 eV on Fe)", "starting_structure": "a calculated one from the Materials Project"}, "values": {"is_altermagnet": false, "largest_spin_moment_within_a_sphere_μB": 3.48}, "ground_state": {"method": "r²SCAN+U", "program": "dft", "energy_above_hull_meV_per_atom": 26, "magnetic_order": "antiferromagnetic"}, "notes_on_the_results": {"notes": ["In the calculated order, spins are parallel out to 5.19 Å, and opposed in all of the Fe–Fe pairs at 5.81 Å and in all at 6.63 Å. The real crystal's pattern can be another.", "It isn't an altermagnet, since a translation takes one spin's atoms to the other's, which makes the two spins' bands the same at every k-point. None of the orders that were searched is one."]}}